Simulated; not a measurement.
{"formula": "C6H14O2S2", "space_group": "P-1", "property": "effective masses", "method": {"name": "r²SCAN+rVV10 without spin–orbit coupling or phonons, as the bare bands' conductivity masses, averaged over each edge's carriers at 300 K", "program": "The DFT code and BoltzTraP2 26.3.1"}, "notes": ["A carrier's mass is the harmonic mean over directions.", "The distance to the next band is the least at one k-point, among the states within 0.1 eV of the edge.", "Coordinates of k are in the reciprocal axes of the conventional cell.", "The remaining notes are on the crystal's structure and ground state.", "In a crystal of molecules, the gap in r²SCAN+rVV10 was typically 35 to 45% narrower than by G₀W₀ in our tests."], "caution": "Some of these results are doubtful; see the notes after them.", "structure": {"cell": {"a": 5.259, "b": 5.505, "c": 8.116, "alpha": 86.43, "beta": 84.21, "gamma": 65.49}, "sites": [["C", "2i", 0.1164, 0.3716, 0.4687], ["C", "2i", 0.3076, 0.7987, 0.1225], ["C", "2i", 0.3235, 0.9561, 0.2647], ["H", "2i", 0.1504, 0.2041, 0.5565], ["H", "2i", 0.113, 0.77, 0.1353], ["H", "2i", 0.314, 0.3917, 0.436], ["H", "2i", 0.3197, 0.8961, 0.0025], ["H", "2i", 0.319, 0.8546, 0.3845], ["H", "2i", 0.4811, 0.6014, 0.1235], ["H", "2i", 0.5082, 1.0019, 0.2505], ["O", "2i", 0.2303, 0.7775, 0.6752], ["S", "2i", 0.0265, 0.2775, 0.2794]], "relaxed_in": "r²SCAN+rVV10", "starting_structure": "a measured one from the Crystallography Open Database"}, "values": {"electron_mass_mₑ": 2.5, "electron_masses_by_direction_mₑ": {"at 4° from [1−10]": 1.1, "at 11° from [110]": 5.0, "at 8° from the normal to the ab plane": 13}, "electron_density_of_states_mass_mₑ": 4.1, "effective_density_of_conduction_states_at_300_K_per_cm3": 2.1e+20, "conduction_bottom_at": "zone-boundary point k = (0.5, 0, 0.5)", "distance_to_the_next_conduction_band_eV": 0.41, "hole_mass_mₑ": 4.0, "hole_masses_by_direction_mₑ": {"at 26° from b": 2.4, "at 29° from a": 4.9, "at 4° from [1−1−1]": 8.1}, "hole_density_of_states_mass_mₑ": 4.0, "effective_density_of_valence_states_at_300_K_per_cm3": 2e+20, "valence_top_at": "zone-boundary point k = (0, 0.5, 0.5)", "distance_to_the_next_valence_band_eV": 0.52}, "ground_state": {"method": "r²SCAN+rVV10", "program": "dft", "energy_above_hull_meV_per_atom": 140, "magnetic_order": "none"}, "notes_on_the_results": {"notes": ["The remaining notes are on the crystal's structure and ground state.", "Its volume ends 11% smaller and its cell's c ends 7% shorter than in the measured structure from which it began. The calculation leaves out thermal and zero-point expansion."], "on_the_method": {"known_error": "We have no test on crystals of molecules or on bands as narrow as its holes', whose masses depend strongly on the functional, and whose real carriers often hop as small polarons."}}, "run_times": {"this_property": ["r²SCAN+rVV10 single point with band energies, 5 runs (24 atoms, 48 k-points): from 9 s (bands at 141 k-points) to 16 s (bands at 320 k-points) on 16 vCPUs (AMD EPYC), summing to 63 s.", "BoltzTraP2, band interpolation and Boltzmann transport (24 atoms, 3 bands, 661 irreducible k-points): 12 s on 4 vCPUs (AMD EPYC).", "Together these used 18 vCPU-minutes."]}}